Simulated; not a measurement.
{"property": "capture of carriers at a defect's level", "host": "α-Al₂O₃", "formula": "Al2O3", "space_group": "R-3c", "defect": "C on a site of Al next to Cl on a site of O", "symbol": "C_Al–Cl_O", "level": "(-1/-2)", "method": "Every value is calculated by DFT, and not measured, in our plane-wave PAW DFT code. Each is under its method's name: the screened hybrid HSE06; DD-r²SCAN, which is r²SCAN with a share of 1/ε∞ = 0.322 of unscreened exact exchange; the middle-range hybrid HISS; or plain r²SCAN, whose gap is too narrow. The cell has 190 sites, on r²SCAN's lattice, with one mean-value k-point and smooth cutoffs centred on 510 eV (HSE06 and HISS) and 540 eV (DD-r²SCAN and r²SCAN). Each charge's start came from a search of many sites, shapes and spins in r²SCAN and HSE06, on an earlier build. HSE06 relaxed those starts. To find two states that a downhill path joins, one charge's structure is then given the other charge and relaxed. Each method relaxed both states at those spins, and followed each along the line through the minima, with closed shells kept unpolarised. Lower electronic states were searched for at both minima's structures, and not at the other points. The points take a looser SCF tolerance than the default, which moved a test's energy by under 0.2 meV. Where the carrier leaves its orbital on the defect, the difference of the two curves is extended as a straight line. Levels have Kumagai and Oba's correction (Phys. Rev. B 89, 195205), and count from that method's own band edges. The ions beyond the cell are added, as a second vibration that a point charge displaces, to the relaxation energies, Huang–Rhys factors, light, barriers and cross-sections. Cross-sections follow Alkauskas, Yan and Van de Walle (Phys. Rev. B 90, 075202), on each method's anharmonic curves. All take HSE06's electron–phonon coupling with the bands within 26 meV of the edge, uncorrected for the cell's charge, and a point charge's Sommerfeld factor at HSE06's harmonic mean mass. That analysis is by our own code. There is no spin–orbit coupling, dispersion term, vibrational entropy or narrowing of the gap by vibrations.", "lab_check": {"result": "This kind missed most of the marks that were set before it was compared with measurements. Only its levels passed. The figures are HSE06's, mostly for Si, Ge and GaN, and no gate oxide or silicon nitride was checked.", "levels": "Passed in HSE06 and DD-r²SCAN, and missed in the other two. 55 of 57 were found, and missed by 0.13 eV on average (10% of the gap), and by up to 0.67. DD-r²SCAN's missed by 0.13, HISS's by 0.18 and r²SCAN's by 0.28. Differences within a host missed by 0.14 eV, which is 90% of their mean size, though those over 0.2 eV had the right sign in 93% of pairs. The only three in oxides (Ga₂O₃ and ZnO) were all about 0.4 eV too shallow (34 to 71% of their depth). HSE06's gaps of GaN and AlN are 8% too narrow, and the other hybrids' 5 to 16% too wide. Oxides' gaps may be further off.", "relaxation_energies": "Missed. 20 were too large by 0.17 eV on average (53% of the measured mean), as an offset and not a factor, and the other hybrids' were larger still. In GaN about 0.07 eV of that comes from how the measured ones are defined. Changes within a host were good to 28%, and those over 0.1 eV had the right sign in 96% of pairs. Ten phonon energies were 37% too low, largely as they leave out the ions beyond the cell.", "light": "Missed. All 16 energies were too low, by 0.45 eV on average (17%; DD-r²SCAN's missed by 12% and HISS's by 11%) and by up to 1.3 in ZnO, though changes over 0.2 eV within a host all had the right sign. Ten widths in GaN were within 11% on average, but their order was unreliable.", "cross_sections": "Missed badly. 30 of 44 got a value. The 16 that release under three times their relaxation energy were off by a median factor of 10, and by up to 10⁵. The other 14 were off by a median factor of about 6,000, and by up to 10¹⁰ or more, nearly all too low, as were all 7 at attractive centres.", "barriers": "Missed. The cross-sections' own had a value for only 11, which missed by 0.02 eV on average, or as much as their size. Of the 16 classical barriers on the curves, 8 were under 0.1 eV, and the rest were 0.12 to 2.3 eV. So a high barrier or a small cross-section here doesn't show that the real capture is slow."}, "known_error": "A random sample, of 69 levels of 25 defects, was repeated in HSE06 in a cell about twice as large, at one k-point. In gaps over 2 eV the levels moved by 0.3% of the gap on average, the relaxation energies by 1.5% of their mean and the barriers by 5% of theirs. In narrower gaps those were 1.3%, 7% and 27%, the last mostly in a few cases. Cross-sections typically moved under twofold, but at worst by over 10⁵ (in Ge). By the later, fuller set of those repeats, about one in nine distances between the minima, and one in seven Huang–Rhys factors, moved by 10% or more. Searching 26 crossings in all coordinates changed their barriers by about 20% of their mean, and lowered 5 by over 0.1 eV. In a small cell, VASP's HSE06 repeated 172 sums of the two relaxation energies to 0.3% of their mean in the wider gaps, and to 0.5% in the narrower. In one more it ended in another electronic state, and was 55% higher. A barrier that rests on an extended curve is rough. Searching 61 defects again, with three times the random moves, found a lower state at 7 of their 183 stable charges (4%).", "definitions": "Q is the mass-weighted distance along the straight line from the higher charge's minimum (x = 0) to the lower's (x = 1). A charge's relaxation energy is its energy at the other's structure above its own minimum. Its phonon energy is from the cell's curvature along Q about that minimum, and its Huang–Rhys factor counts the phonons in its relaxation. A barrier on the curves is the least classical energy at which the two states meet, with the carrier at its band's edge. Tunnelling or a crossing off the line can make a real activation energy far lower, and a repulsive centre's field adds to it. Marcus's is (released − λ)²/4λ, for the mean relaxation energy λ, where the two are within twofold. A capture is inverted if it releases more than the final charge's relaxation energy. Light's energies are vertical ones, between the level and that band's edge. They're given where they lie in the gap and both charges keep the carrier on the defect, and don't show that it glows. A width is at half height, for a Gaussian. It takes one vibration along the line for all those in the cell, and so is narrower than they would give wherever soft and stiff ones both take part. A cross-section is for direct capture by many phonons alone, into one final structure, and is the coefficient over √(3kT/m), with the density-of-states mass. It leaves out capture through excited or hydrogen-like states, other vibrations, Auger capture and light, so a real one can be far larger. The carrier is taken to be in its band, though many oxides trap holes by themselves. A host's atom between the sites, with an empty site beside it, has sometimes just swung aside by about 1 Å, with its bonds whole. A small v is a vacancy.", "notes_with_values_in_HSE06_unless_they_name_another_method": ["Some of these results are doubtful; see the notes after them."], "band_gap_eV": {"HSE06": 8.11, "DD-r²SCAN": 10.15, "HISS": 9.45, "r²SCAN": 7.15}, "level_above_valence_band_eV": {"HSE06": 5.65, "DD-r²SCAN": 6.82, "HISS": 6.31, "r²SCAN": 4.95}, "distance_between_the_minima_u½Å": {"HSE06": 4.06, "DD-r²SCAN": 4.22, "HISS": 4.21, "r²SCAN": 4.03}, "longest_move_of_an_atom_Å": {"HSE06": 0.61, "DD-r²SCAN": 0.65, "HISS": 0.65, "r²SCAN": 0.6}, "part_of_each_relaxation_energy_from_ions_beyond_the_cell_eV": 0.39, "states": [{"charge": -1, "net_spin_μB": 1, "structure_in_HSE06": "One C lies 0.75 Å from a 4-fold site of O, with 1 O at 1.21 Å and 1 Al at 1.89 Å. One Cl lies 0.33 Å from a 4-fold site of O, with 3 Al at 2.20 to 2.32 Å, 1 C at 2.34 Å and 8 O at 2.70 to 2.83 Å. A 6-fold site of Al is empty, 1.79 Å from the C and 1.54 Å from the Cl. Those two atoms are 2.34 Å apart. Of the host's other atoms, these have drawn apart: Al–O from 1.86 to 2.69 Å. Only an atom's twelve nearest neighbours are counted, and others may be as near as the last.", "relaxation_energy_eV": {"HSE06": 2.44, "DD-r²SCAN": 2.72, "HISS": 2.73, "r²SCAN": 2.32}, "phonon_energy_meV": {"HSE06": 44, "DD-r²SCAN": 45, "HISS": 45, "r²SCAN": 43}, "Huang_Rhys_factor": {"HSE06": 51.0, "DD-r²SCAN": 55.0, "HISS": 55.0, "r²SCAN": 48.0}}, {"charge": -2, "net_spin_μB": 0, "structure_in_HSE06": "One C lies 0.96 Å from a 4-fold site of O, with 1 O at 1.28 Å and 2 Al at 1.86 to 2.07 Å. One Cl lies 0.34 Å from a 4-fold site of O, with 3 Al at 2.19 to 2.32 Å, 1 C at 2.57 Å and 7 O at 2.71 to 2.84 Å. A 6-fold site of Al is empty, 2.02 Å from the C and 1.53 Å from the Cl. Those two atoms are 2.57 Å apart. Of the host's other atoms, these have drawn apart: Al–O from 1.97 to 2.61 Å and Al–O from 1.86 to 2.59 Å.", "relaxation_energy_eV": {"HSE06": 1.95, "DD-r²SCAN": 2.03, "HISS": 2.04, "r²SCAN": 1.92}, "phonon_energy_meV": {"HSE06": 49, "DD-r²SCAN": 50, "HISS": 50, "r²SCAN": 49}, "Huang_Rhys_factor": {"HSE06": 35.0, "DD-r²SCAN": 36.0, "HISS": 36.0, "r²SCAN": 35.0}}], "electron_capture": {"reaction": "C_Al–Cl_O(-1) + e⁻ → C_Al–Cl_O(-2)", "centre": "repulsive", "energy_released_eV": {"HSE06": 2.47, "DD-r²SCAN": 3.33, "HISS": 3.13, "r²SCAN": 2.2}, "barrier_on_the_curves_eV": {"HSE06": 0.09, "r²SCAN": 0.03}, "Marcus's_barrier_eV": {"HSE06": 0.01, "DD-r²SCAN": 0.1, "HISS": 0.06, "r²SCAN": 0.0}, "emitted_light_eV": {"HSE06": 0.52, "DD-r²SCAN": 1.29, "HISS": 1.09, "r²SCAN": 0.28}, "its_width_at_0_K_eV": {"DD-r²SCAN": 0.58, "HISS": 0.59}, "absorbed_light_that_frees_the_carrier_eV": {"HSE06": 4.91, "DD-r²SCAN": 6.04, "HISS": 5.86, "r²SCAN": 4.52}, "doubts_on_the_cross_section": "The coupling along the line is very weak, as it is where symmetry forbids it, so other vibrations, or a band just past the edge, may carry the capture. With the coupling at C_Al–Cl_O(-1) instead, HSE06 gives 1.4e-21 cm².", "direct_multiphonon_cross_section_at_300_K_cm²": {"HSE06": 4.1e-19, "DD-r²SCAN": 3.7e-22, "HISS": 3.6e-21, "r²SCAN": 1.4e-18}, "its_range_among_the_hybrids_in_decades": 3.0, "in_HSE06": {"coupling_eV_per_u½Å": 0.0035, "coupling_taken_at": "C_Al–Cl_O(-2)", "Sommerfeld_factor_at_300_K": 0.011, "coefficient_at_300_K_cm³_per_s": 7.8e-12, "cross_section_cm²": {"150 K": 9.8e-20, "450 K": 8.7e-19}, "its_activation_energy_near_300_K_eV": 0.05}}, "hole_capture": {"reaction": "C_Al–Cl_O(-2) + h⁺ → C_Al–Cl_O(-1)", "centre": "attractive", "energy_released_eV": {"HSE06": 5.65, "DD-r²SCAN": 6.82, "HISS": 6.31, "r²SCAN": 4.95}, "barrier_on_the_curves_eV": {"HSE06": "over 2.5", "DD-r²SCAN": "over 2.5", "HISS": "over 2.5", "r²SCAN": "over 2.5"}, "Marcus's_barrier_eV": {"HSE06": 1.35, "DD-r²SCAN": 2.09, "HISS": 1.62, "r²SCAN": 0.94}, "emitted_light_eV": {"HSE06": 3.2, "DD-r²SCAN": 4.11, "HISS": 3.59, "r²SCAN": 2.63}, "its_width_at_0_K_eV": {"HSE06": 0.66, "DD-r²SCAN": 0.68, "HISS": 0.68, "r²SCAN": 0.64}, "absorbed_light_that_frees_the_carrier_eV": {"HSE06": 7.6, "DD-r²SCAN": 8.86, "HISS": 8.35, "r²SCAN": 6.87}, "doubts_on_the_cross_section": "An attractive centre often captures much faster through its hydrogen-like states.", "direct_multiphonon_cross_section_at_300_K_cm²": {"HSE06": "under 1e-24", "DD-r²SCAN": "under 1e-24", "HISS": "under 1e-24", "r²SCAN": "under 1e-24"}, "in_HSE06": {"coupling_eV_per_u½Å": 0.01, "coupling_taken_at": "C_Al–Cl_O(-1)", "Sommerfeld_factor_at_300_K": 31.0}}, "agreement_between_methods": {"the_level_lies": {"in the gap's upper half": "HSE06, DD-r²SCAN, HISS and r²SCAN"}, "the_lower_barrier_on_the_curves_is": {"the electron's": "HSE06, DD-r²SCAN, HISS and r²SCAN"}, "the_electron's_capture_is": {"inverted": "HSE06, DD-r²SCAN, HISS and r²SCAN"}, "the_hole's_capture_is": {"inverted": "HSE06, DD-r²SCAN, HISS and r²SCAN"}, "range_of_λ_among_the_hybrids_as_percent_of_its_mean": 8}, "atoms_in_HSE06": {"orbital_that_takes_the_carrier": "By Löwdin's projections at x = 0.5 and one k-point, which can make like atoms differ, it has 60% on C1 (mostly p), 12% on O1 (mostly p) and 8% on O5 (mostly p), and 1% on the half of the atoms that is furthest from the defect.", "bonds_and_near_distances_that_change_most_Å_from_-1_to_-2": ["Al5–C1 2.952 → 2.068", "Al5–O8 2.016 → 2.607", "O9–Al5 1.943 → 2.499", "O7–Al5 1.965 → 2.227", "Al6–O6 1.990 → 1.888", "O9–Al7 1.995 → 1.900"], "columns": "atom | place at x = 0, in Å from the defect's middle | move to x = 1, in Å | moments at x = 0 and 1, in μB | Bader charges likewise", "nearest_atoms": ["C1 | -0.66 -1.10 0.10 | -0.04 -0.28 -0.20 | 0.55 0.00 | 0.47 -0.25", "Cl1 | 1.00 0.53 0.32 | -0.02 -0.01 0.00 | 0.01 0.00 | -0.82 -0.85", "O1 | -1.61 -0.41 0.36 | -0.02 -0.18 -0.08 | 0.16 0.00 | -1.47 -1.47", "Al1 | -0.11 -2.41 1.36 | 0.00 0.03 0.01 | 0.07 0.00 | 2.55 2.54", "O2 | -1.15 2.23 0.46 | 0.00 0.00 -0.01 | 0.00 0.00 | -1.69 -1.69", "O3 | 0.41 1.93 -1.91 | 0.01 0.02 -0.02 | 0.00 0.00 | -1.70 -1.70", "O4 | -1.93 0.57 -1.93 | 0.03 0.00 0.00 | 0.00 0.00 | -1.70 -1.70", "Al2 | 2.09 2.12 1.37 | -0.01 -0.02 -0.02 | 0.00 0.00 | 2.57 2.57", "Al3 | 2.06 -0.90 -1.06 | 0.08 0.04 0.01 | 0.01 0.00 | 2.58 2.57", "O5 | 0.54 -0.79 -1.99 | 0.19 0.09 -0.10 | 0.08 0.00 | -1.67 -1.70", "Al4 | 2.13 -0.87 1.80 | -0.01 0.00 -0.01 | 0.00 0.00 | 2.58 2.58", "O6 | -2.01 -2.25 -1.73 | -0.18 -0.05 -0.06 | 0.01 0.00 | -1.71 -1.73", "Al5 | -0.34 -2.19 -2.62 | -0.09 0.19 0.57 | 0.01 0.00 | 2.58 2.56", "O7 | -1.07 -0.93 -3.95 | 0.00 0.02 0.06 | 0.00 0.00 | -1.72 -1.72", "Al6 | -2.73 -3.53 -3.06 | 0.03 -0.01 -0.04 | 0.00 0.00 | 2.59 2.59", "O8 | 1.13 -2.24 -4.00 | 0.08 0.00 -0.07 | 0.00 0.00 | -1.73 -1.71", "O9 | -1.09 -3.44 -3.91 | -0.02 -0.04 -0.04 | 0.00 0.00 | -1.73 -1.72", "Al7 | -0.35 -2.16 -5.25 | 0.02 -0.02 0.15 | 0.00 0.00 | 2.59 2.59"]}, "curves_in_HSE06": {"columns": "x | Q in u½Å | the cell's energy in eV above its own minimum, of C_Al–Cl_O(-1) | of C_Al–Cl_O(-2). Brackets mark a point that the curve leaves out, as one charge's electrons are changing their state there or before it, and a dash one that wasn't obtained.", "points": ["-0.69 | -2.78 | 2.635 | 5.408", "-0.53 | -2.15 | 1.432 | 3.990", "-0.37 | -1.49 | 0.632 | 2.941", "-0.21 | -0.86 | 0.189 | 2.212", "0.00 | 0.00 | 0.000 | 1.554", "0.17 | 0.68 | 0.092 | 1.188", "0.33 | 1.35 | 0.329 | 0.883", "0.50 | 2.03 | 0.661 | 0.598", "0.67 | 2.70 | 1.055 | 0.326", "0.83 | 3.38 | 1.506 | 0.101", "1.00 | 4.06 | 2.050 | 0.000", "1.21 | 4.90 | 3.004 | 0.254", "1.31 | 5.31 | 3.669 | 0.637", "1.43 | 5.80 | 4.776 | 1.451", "1.54 | 6.25 | 6.207 | 2.662"]}, "host_crystal": {"primitive_cell_Å": ["-4.7596 0.0000 0.0000", "2.3798 -4.1219 0.0000", "-2.3798 1.3740 4.3321"], "supercell_matrix": [[-2, -3, -1], [0, 2, -1], [3, 0, -1]], "nearest_image_Å": 12.7, "means_over_directions_in_r²SCAN": {"optical_permittivity": 3.1, "static_permittivity": 10.1, "mean_longitudinal_optical_phonon_meV": 108}, "masses_of_one_band_and_valley_in_HSE06": {"electron": {"density_of_states": 0.38, "harmonic_mean": 0.38}, "hole": {"density_of_states": 2.1, "harmonic_mean": 0.9}}}, "notes_on_the_results": {"notes_with_values_in_HSE06_unless_they_name_another_method": ["C_Al–Cl_O(-1) is never the lowest charge (a negative U), by at least 0.16 eV: 0 and -2 are equal at 5.34 eV from the valence band's edge.", "This C_Al–Cl_O(-2) lies 0.47 eV above the lowest that was found at that charge, and so is metastable. The level between the two charges' lowest states is at 5.17 eV from the valence band's edge.", "The search for starts, in HSE06 or r²SCAN, met a state well under its own lowest C_Al–Cl_O(-2), at this charge or another, in which the host had rearranged further or another defect had formed. That state wasn't taken as a start.", "At the other charge's structure C_Al–Cl_O(-2) has a lower electronic state than the one whose values are given: by 0.41 eV in HSE06 (net spin 2 μB), 0.63 eV in DD-r²SCAN (net spin 2 μB), 0.50 eV in HISS (net spin 2 μB) and 0.55 eV in r²SCAN (net spin 2 μB).", "In HSE06, DD-r²SCAN, HISS and r²SCAN an atom moves by over 0.6 Å, so one straight vibration describes the change only roughly.", "In r²SCAN the bound on the hole's barrier holds only on this straight line. Two parabolas with the mean relaxation energy would cross at under half that height, so a bent path may be far lower."]}, "run_times": ["HSE06 relaxation and search for lower electronic states in our DFT code, 4 runs (190 atoms): 24 to 43 s each on one H100.", "HSE06 in our DFT code: both charges' relaxations, the points of both curves, and the searches for lower electronic states (190 atoms): 231 s on one H100.", "HSE06 relaxation of the perfect supercell, and band edges in the primitive cell, in our DFT code (190 atoms): 22 s on one H200.", "HSE06 electron–phonon couplings with the band edges in our DFT code (190 atoms): 111 s on one H100.", "DD-r²SCAN in our DFT code: both charges' relaxations, the points of both curves, and the searches for lower electronic states (190 atoms): 258 s on one H100.", "DD-r²SCAN relaxation of the perfect supercell, and band edges in the primitive cell, in our DFT code (190 atoms): 14 s on one H200.", "HISS in our DFT code: both charges' relaxations, the points of both curves, and the searches for lower electronic states (190 atoms): 297 s on one H100.", "HISS relaxation of the perfect supercell, and band edges in the primitive cell, in our DFT code (190 atoms): 28 s on one H200.", "r²SCAN in our DFT code: both charges' relaxations, the points of both curves, and the searches for lower electronic states (190 atoms): 1,045 s on 32 vCPUs (AMD EPYC 9755).", "r²SCAN relaxation of the perfect supercell, and band edges in the primitive cell, in our DFT code (190 atoms): 12 s on 32 vCPUs (AMD EPYC)."]}